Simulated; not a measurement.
{"formula": "Sr4Ta2O9", "space_group": "P6_3/m", "property": "orbital make-up of the electronic states", "method": {"name": "r²SCAN, with Löwdin's projections of the states", "program": "our DFT code", "known_error": "In our tests on 61 crystals, our DFT code and VASP agreed within 0.05 eV on a centre and 1 point on a share nine times in ten, but another choice of orbitals often changes a share by 10 to 60% of itself, and typically moves a centre by 0.1 eV, or by 0.3 for an early metal's d and 0.7 for a metal's p."}, "notes": ["Our DFT code projects the states on free atoms' orbitals, made orthogonal by Löwdin's method, and our own script averages over energy, so counts and shares are approximate.", "A shell's centre is the mean energy of the middle 80% of its filled states, over all its element's atoms, and its marks are the means around their 10% and 90% points. Its count includes its share of the bonds, so a formally empty shell has one too.", "What a shell has below the lowest energy that is counted, as in the 2s bands of N, O and F, is left out, so its count can be short.", "Energies are from the valence-band top, and states are counted down to −12 eV. A shell may have gaps between its marks, so its centre is a mean and needn't be a level. Weight in a distant band can pull a mark far out, and the centre too.", "The shares of the highest filled and the lowest empty state are means over any states that are degenerate with them. Those within 0.3 eV can differ, since a flatter band nearby can outweigh that state.", "The rest of the states lies in shells that aren't named, such as most elements' outer s, or in no orbital, as between the atoms. Most metals' empty p shells aren't projected on, so their neighbours' counts and shares take in part of that weight.", "The empty d shell of Sr is projected on for the shares, and not for the counts.", "The d shell of Sr is wide enough to take in part of the neighbours' states, so its weight in the filled states can be too high.", "These states are calculated without spin–orbit coupling, which would split Ta 5d.", "The remaining notes are on the crystal's structure and ground state.", "In a wide-gap oxide of Ti, V, Nb, Ta, Mo or W, the gap in r²SCAN is typically 0 to 15% below the measured edge of absorption, by our tests."], "structure": {"cell": {"a": 5.886, "c": 15.69}, "sites": [["Sr", "2a", 0, 0, 0.25], ["Sr", "2b", 0, 0, 0], ["Sr", "4f", "1/3", "2/3", 0.1374], ["Ta", "4f", "1/3", "2/3", 0.6548], ["O", "6h", 0.4496, 0.04, 0.25], ["O", "12i", 0.0823, 0.3505, 0.6029]], "relaxed_in": "r²SCAN", "starting_structure": "a calculated one from the Materials Project"}, "values": {"filled_shells": {"Ta 5d": {"electrons_per_atom": 2.4, "centre_eV": -2.97, "lower_mark_eV": -3.6, "upper_mark_eV": -2.0}, "O 2p": {"electrons_per_atom": 5.1, "centre_eV": -1.58, "lower_mark_eV": -3.4, "upper_mark_eV": -0.3}}, "shares_within_0.3_eV_of_the_valence_band_top_percent": {"O 2p": 94, "Sr 4d": 3, "the rest": 2}, "shares_within_0.3_eV_of_the_conduction_band_bottom_percent": {"Ta 5d": 57, "O 2p": 22, "Sr 4d": 10, "the rest": 11}, "shares_of_the_highest_filled_state_percent": {"O 2p": 95, "Sr 4d": 2, "the rest": 2}, "shares_of_the_lowest_empty_state_percent": {"Ta 5d": 38, "O 2p": 17, "Sr 4d": 6, "the rest": 38}}, "ground_state": {"method": "r²SCAN", "program": "our DFT code", "energy_above_hull_meV_per_atom": 7, "magnetic_order": "none"}, "notes_on_the_results": {"notes": ["The remaining notes are on the crystal's structure and ground state.", "The crystal's relaxation began in space group P-1 with 30 atoms in the primitive cell, and ended within 0.03 Å of the higher symmetry of space group P6_3/m.", "The crystal lies 7 meV per atom above another structure of this formula, one from Alexandria in space group P2_1/c."]}, "run_times": {"this_property": ["Our DFT code, r²SCAN single point with density of states, 2 runs (30 atoms, 75 k-points, 484-point k-mesh for the density of states): 1.7 to 1.9 min each on 16 vCPUs (AMD EPYC).", "Of these, the runs added for the analysis of the shells (methods run: r²SCAN) used 30 vCPU-minutes.", "Of these, the runs added for the analysis of the band edges (methods run: r²SCAN) used 28 vCPU-minutes.", "A calculation may also rest on runs that weren't added for it."]}}